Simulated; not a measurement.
{"formula": "MgAg4", "space_group": "C2/m", "property": "orbital make-up of the electronic states", "method": {"name": "r²SCAN, with Löwdin's projections of the states", "program": "our DFT code", "known_error": "In our tests on 61 crystals, our DFT code and VASP agreed within 0.05 eV on a centre and 1 point on a share nine times in ten, but another choice of orbitals often changes a share by 10 to 60% of itself, and typically moves a centre by 0.1 eV, or by 0.3 for an early metal's d and 0.7 for a metal's p."}, "notes": ["Our DFT code projects the states on free atoms' orbitals, made orthogonal by Löwdin's method, and our own script averages over energy, so counts and shares are approximate.", "A shell's centre is the mean energy of the middle 80% of its filled states, over all its element's atoms, and its marks are the means around their 10% and 90% points. Its count includes its share of the bonds, so a formally empty shell has one too.", "Energies are from the Fermi level, and states are counted down to −12 eV. A shell may have gaps between its marks, so its centre is a mean and needn't be a level. Weight in a distant band can pull a mark far out, and the centre too.", "Densities of states are of both spins, and are converged to about 5%, except beside narrow peaks and in dips. Those at the Fermi level are averaged over about 0.1 eV, so beside a steep edge they take in its tail.", "The remaining notes are on the crystal's structure and ground state.", "Another structure of this formula, one from Alexandria in space group I4/m, lies 27 meV per atom below the crystal."], "caution": "Some of these results are doubtful; see the notes after them.", "structure": {"cell": {"a": 9.645, "b": 3.009, "c": 7.074, "beta": 121.38}, "sites": [["Mg", "2a", 0, 0, 0], ["Ag", "4i", 0.1994, 0, 0.8004], ["Ag", "4i", 0.3993, 0, 0.6002]], "relaxed_in": "r²SCAN", "starting_structure": "a calculated one from the Alexandria database"}, "values": {"filled_shells": {"Ag 4d": {"electrons_per_atom": 9.9, "centre_eV": -4.95, "lower_mark_eV": -6.2, "upper_mark_eV": -3.7}}, "states_at_the_fermi_level_per_eV_per_atom": 0.27, "mean_states_per_eV_per_atom_in_ranges_from_the_fermi_level": {"−1.5 to 0 eV": 0.27, "−0.3 to 0 eV": 0.27, "0 to 0.3 eV": 0.28, "0 to 1.5 eV": 0.27}, "shares_at_the_fermi_level_percent": {"Ag 4d": 10, "the rest": 90}, "states_at_the_fermi_level_per_eV_per_atom_of_its_element": {"Ag 4d": 0.035}}, "ground_state": {"method": "r²SCAN", "program": "our DFT code", "energy_above_hull_meV_per_atom": 28, "magnetic_order": "none"}, "notes_on_the_results": {"notes": ["Within 1.5 eV of the Fermi level the density of states, per eV and atom and averaged over about 0.1 eV, is highest (0.28) at −0.75 eV. Within 1.5 eV of the Fermi level it is lowest (0.24) at the upper end of that range.", "The rest of the states lies in shells that aren't named, such as most elements' outer s, or in no orbital, as between the atoms. At the Fermi level it is so large that the named shells are a poor description. Most metals' empty p shells aren't projected on, so their neighbours' counts and shares take in part of that weight."]}, "run_times": {"this_property": ["Our DFT code, r²SCAN single point with density of states (5 atoms, 13×13×13 k-mesh, 24×24×24 k-mesh for the density of states): 39 s on 16 vCPUs (AMD EPYC)."]}}